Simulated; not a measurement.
{"formula": "Cs2CoF6", "space_group": "Fm-3m", "property": "refractive index and optical absorption", "method": {"name": "r²SCAN+U by independent particles, moved to HSE06's gap, without excitons, local fields, phonons or spin–orbit coupling", "program": "dft", "known_error": "We have no test on magnets, and in our tests on 54 other crystals with direct gaps over 1.2 eV, it missed the refractive index measured below the gap by 3% on average."}, "notes": ["Those differ slightly, which adds to the error of any difference between the runs, and can by itself fail a check.", "In a magnet one shift for all transitions is crude, and those within an ion's own shell, which colour many such crystals, are missing. Its magnetic order, with its orbitals, has less symmetry than the given structure, and so adds to any difference between polarisations. Domains, or warmth, would average that part out.", "The onsets share the error of HSE06's gap. In our tests on 44 magnetic insulators of 3d metals, HSE06 missed the measured gap, mostly an edge of absorption, by 0.7 eV on average, and was usually too wide.", "The remaining notes are on the crystal's structure and ground state.", "In our tests on five chlorides and bromides, the gap in r²SCAN with a U was up to 1.5 eV too narrow. We have tested no fluoride, whose gap may be several eV too narrow.", "r²SCAN+U can choose the wrong magnetic order, or give one to a crystal that really has none."], "caution": "Some of these results are doubtful; see the notes after them.", "values": {"refractive_index_at_long_wavelengths": 1.57, "electronic_permittivity": 2.47, "refractive_index_at_589_nm": 1.6, "abbe_number": 31, "onset_of_direct_absorption_at_1_per_μm_eV": 4.54, "onset_above_band_gap_eV": 0.72, "onset_of_direct_absorption_at_10_per_μm_eV": 4.88, "direct_absorption_at_589_nm_per_μm": 0, "efficiency_of_an_ideal_solar_cell_0.5_μm_thick_by_direct_absorption_percent": 0.0}, "structure": {"cell": {"a": 8.906}, "sites": [["Cs", "8c", 0.25, 0.25, 0.25], ["Co", "4a", 0, 0, 0], ["F", "24e", 0.2012, 0, 0]], "relaxed_in": "r²SCAN+U (U = 2.3 eV on Co)", "starting_structure": "a measured one from the Crystallography Open Database"}, "ground_state": {"method": "r²SCAN+U", "program": "dft", "energy_above_hull_meV_per_atom": 0, "magnetic_order": "ferromagnetic", "kind_of_order_is_decided_in_this_method": false}, "notes_on_the_results": {"notes": ["Every transition is moved up by 1.56 eV, which makes the least direct gap 3.87 eV, as in HSE06. The band gap in HSE06 is 3.82 eV, and without phonons nothing is absorbed between the two.", "The transition across r²SCAN+U's least direct gap, at Γ, is forbidden or nearly so: its Kane energy 2|p|²/m is under 0.01 eV. No transition at that point up to 3.0 eV higher has a mean Kane energy of 1 eV.", "Direct absorption that is under 1 per μm, but can still matter in a thick piece, begins at the least direct gap of 3.87 eV.", "Some polarisation reaches 1 per μm at 4.00 eV, but from 4.06 to 4.53 eV none does, and only at 4.85 eV do they all. In between, the strongest absorption falls back to 0.00 per μm, at 4.21 eV.", "Up to 11 eV, the mean ε₂, smoothed, has 5 peaks, of which the lowest in energy and the most prominent are 1.5 at 5.2 eV, 2.3 at 5.6 eV, 5.3 at 7.2 eV and 4.5 at 7.9 eV.", "The order of its spins splits polarisations that the given structure makes alike, so the spread of the onsets is unsure, and the birefringence may owe something to that order.", "A weaker band lies below the main absorption, and the onset at 1 per μm may be either's.", "The remaining notes are on the crystal's structure and ground state.", "The magnetic order is undecided, since the lowest states are too close to rank with confidence.", "The gap depends on the order: in r²SCAN+U and on the same k-points, another state, with opposed spins and no net moment, has a gap that is 0.06 eV wider."]}, "run_times": {"this_property": ["HSE06 single point with band energies, 2 runs (9 atoms, 50 k-points, bands at 2 k-points, spin-polarised): 70 s to 1.7 min each on 16 vCPUs (AMD EPYC).", "PBEsol+U single point (9 atoms, 16 k-points, spin-polarised): 4 s on 4 vCPUs (AMD EPYC).", "PBEsol+U search for the lowest filling of the orbitals (9 atoms, 16 k-points, spin-polarised, light settings): 31 s on 4 vCPUs (AMD EPYC).", "PBEsol+U single point, 5 runs (9 atoms, 16 k-points, spin-polarised): 5 to 6 s each on 4 vCPUs (AMD EPYC), summing to 28 s.", "r²SCAN+U single point with independent-particle optics, 2 runs (9 atoms, 6×6×6 k-mesh, spin-polarised): 33 s (1 k-point for the optics, 20 empty bands) and 4.0 min (40 empty bands) on 4 vCPUs (AMD EPYC).", "Together these used 68 vCPU-minutes."]}}